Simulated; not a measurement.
{"material": "amorphous Ga₂O₃", "defect": "interstitial Mg", "method": "These results are calculated by density functional theory, in the hybrid HSE06 unless a key names another functional. The film is modelled by 6 periodic cells, with no surface, which were chosen from 8 for a low energy and a wide gap. First the learned potential PET-MAD-S 1.6 quenched them from the melt at about 50 K/ps, with springs to keep hot anions from pairing. r²SCAN then aged each by keeping whichever of over 100 local disturbances lowered it, and r²SCAN+rVV10 relaxed it to zero stress. Plain r²SCAN then relaxed its atoms once more. Each site is a random hollow of a cell. The film only relaxes about the defect, and isn't melted or annealed with it, so an impurity that was there during growth may be bonded otherwise. The search can move the defect by a bond or more, and to another place at each charge. Our plane-wave PAW DFT code relaxed each charge at fixed volume and spin, first in r²SCAN (500 eV) from distorted starts and from the neighbouring charges' structures, and then in HSE06 (450 eV) from the best of those, at the k-point (¼, ¼, ¼), with Γ too for the band edges. Spin–orbit coupling and zero-point motion are left out. Charged cells have Kumagai and Oba's correction, and vertical levels that of Gake et al., both in our own code, with the film's dielectric constants from perturbation theory in r²SCAN, at Γ in one to three of its cells.", "known_error": "In our tests, mostly on vacancies, H and main-group guests in oxides and nitrides, a site's thermodynamic level in HSE06 moved by 0.05 eV in VASP at the same structures (root mean square), by 0.2 in a cell four times as large, and by 0.2 with 60% more starts, which moved a mean of six sites by 0.1. Most hardly moved, and a few by 1 eV or more. Those starts moved HSE06's vertical levels by 0.4 eV, and formation energies in both HSE06 and r²SCAN by 0.2, apart from two sites in Si₃N₄. Where we compared them, HSE06's gaps of such cells lay from about 1.5 eV under measured ones (SiO₂ and AlN) to about 1 over (Nb₂O₅), so whether a level near an edge is in a real film's gap isn't settled.", "check_against_measurements": "In HSE06, eleven vertical levels in amorphous oxides were 0.9 eV from measured absorption, photoemission and detrapping energies (root mean square), which misses our bar of 0.6, though an absorption also has the attraction that these leave out. The error in a change was 1.2 eV, against 2.1 for predicting none. HSE06's thermodynamic levels in two silicate glasses failed against redox potentials in melts: under 80% of pairs were in order, and changes were worse than predicting none. A melt compensates each charge and these cells don't, and the errors follow the defect's charge, by about 1 eV for each unit.", "definitions": "A level is the Fermi level at which two relaxed charges are equal in energy, whatever barrier lies between them. A vertical level keeps the atoms of its first charge, and has no attraction between electron and hole. Each method's edges are its own highest filled and lowest empty levels of the same cell with nothing added. They can be tail states, and they and the film's own traps can lie on the miscoordinated atoms that a fast quench leaves. U is the level at which a charge gains an electron less that at which it loses one. It is given only at sites where every carrier is on or beside the defect, and the spin on the Mg changes in both steps with no bond between anions made or broken, so its mean needn't be the difference of the mean levels. A carrier counts as spread if under about half of it lies in a sphere of 15 atoms' volume. So small a cell can't hold a shallow, hydrogen-like state. A state with no unpaired electron is spin-restricted. Each method has its own state of each charge, which is the lowest that it found, except that one with a spread carrier has to be 0.7 eV lower to count, and one with a carrier trapped elsewhere 0.5 eV. Charges that weren't tried can be lower, as the film itself can trap further carriers. A bond is any contact within 0.45 Å of the covalent radii's sum that no third atom bridges at over 80°. Formation energies have the Fermi level at the method's own valence edge, and exchange atoms with hcp Mg. They leave out what the glass itself gained, where undoing the defect shows a gain. If the Mg held all the change, its formal valence would be the charge. An atom's spin or share is that in its Voronoi cell.", "charges_tried": ["+2", "+1", "0"], "site": "1 of 6", "place_angstrom": [3.41, 8.87, 8.79], "the_host_cells_atoms_by_number_of_bonds_in_r2scan": {"Ga": {"4": 16, "5": 20, "6": 6}, "O": {"2": 1, "3": 50, "4": 12}}, "structure_before_relaxing_made_from_the_r2scan_host": {"lattice_angstrom": [[11.111, 0.098, 0.059], [0.102, 10.433, 0.263], [0.052, 0.265, 10.515]], "positions_angstrom": {"Ga1": [1.2, 8.9, 10.68], "Ga2": [6.72, 6.31, 1.29], "Ga3": [4.69, 10.46, 4.02], "Ga4": [2.4, 1.36, 5.32], "Ga5": [0.75, 6.71, 3.29], "Ga6": [3.93, 7.1, 3.35], "Ga7": [7.64, 6.76, 4.57], "Ga8": [7.87, 10.58, 6.47], "Ga9": [4.87, 10.24, 7.3], "Ga10": [8.64, 5.41, 9.49], "Ga11": [9.61, 8.95, 4.11], "Ga12": [8.02, 1.93, 9.23], "Ga13": [0.39, 2.63, 6.72], "Ga14": [7.77, 4.08, 3.4], "Ga15": [0.97, 6.97, 7.98], "Ga16": [3.79, 9.96, 0.9], "Ga17": [10.51, 0.43, 1.22], "Ga18": [8.23, 3.24, 6.55], "Ga19": [3.12, 8.26, 6.11], "Ga20": [4.16, 3.68, 3.56], "Ga21": [2.59, 4.76, 1.36], "Ga22": [6.22, 7.37, 7.66], "Ga23": [4.3, 7.14, -0.04], "Ga24": [2.93, 4.66, 9.01], "Ga25": [0.08, 9.61, 6.34], "Ga26": [8.02, 1.29, 3.11], "Ga27": [6.53, 9.09, 2.54], "Ga28": [5.93, 2.19, 5.08], "Ga29": [11.17, 5.56, 0.23], "Ga30": [2.01, 1.66, 2.13], "Ga31": [10.14, 5.52, 5.84], "Ga32": [9.03, 7.78, 7.33], "Ga33": [10.0, 10.26, 9.36], "Ga34": [2.04, 0.91, 8.44], "Ga35": [4.84, 1.81, 9.4], "Ga36": [6.63, 9.51, 9.96], "Ga37": [2.34, 5.07, 5.67], "Ga38": [6.11, 4.3, 9.17], "Ga39": [0.19, 2.93, 9.98], "Ga40": [1.76, 9.59, 3.54], "Ga41": [5.45, 4.99, 6.27], "Ga42": [9.3, 7.79, 1.32], "O43": [0.67, 5.65, 4.84], "O44": [8.42, 4.74, 5.06], "O45": [9.87, 1.63, 9.94], "O46": [1.35, 1.06, 3.73], "O47": [4.57, 8.45, 7.22], "O48": [9.44, 6.3, 0.33], "O49": [6.98, 5.29, 10.53], "O50": [6.32, 3.35, 6.48], "O51": [10.19, 9.11, 7.94], "O52": [9.38, 10.47, 2.79], "O53": [3.31, 0.21, 2.27], "O54": [7.96, 6.62, 8.27], "O55": [5.05, 6.97, 1.65], "O56": [0.92, 10.22, 9.39], "O57": [5.86, 0.36, 5.68], "O58": [6.41, 2.52, 10.02], "O59": [6.35, 0.44, 2.95], "O60": [6.27, 6.57, 5.77], "O61": [1.62, 4.32, 10.32], "O62": [8.36, 1.51, 7.41], "O63": [7.78, 8.47, 3.81], "O64": [10.22, 7.58, 2.89], "O65": [8.16, 10.44, 9.82], "O66": [10.25, 4.5, 9.85], "O67": [0.38, 8.89, 4.62], "O68": [3.64, 5.74, 10.38], "O69": [8.52, 2.85, 2.34], "O70": [0.92, 5.52, 1.83], "O71": [4.03, 4.3, 5.38], "O72": [4.33, 3.49, 8.84], "O73": [3.28, 6.74, 5.17], "O74": [3.1, 8.75, 10.64], "O75": [2.18, 5.53, 7.55], "O76": [7.44, 8.9, 7.27], "O77": [5.54, 0.32, 8.58], "O78": [3.28, 0.93, 7.07], "O79": [2.23, 7.81, 2.95], "O80": [1.09, 9.78, 1.73], "O81": [7.93, 3.86, 8.5], "O82": [5.6, 9.77, 0.94], "O83": [10.49, 6.39, 7.51], "O84": [9.42, 10.05, 5.62], "O85": [0.97, 7.19, 9.83], "O86": [3.13, 3.08, 2.04], "O87": [3.21, 1.14, 9.99], "O88": [0.48, 1.89, 1.13], "O89": [9.24, 7.21, 5.5], "O90": [3.11, 9.82, 5.07], "O91": [5.81, 7.92, 9.49], "O92": [5.99, 3.47, 3.66], "O93": [4.11, 1.82, 4.41], "O94": [7.49, 8.07, 1.14], "O95": [7.46, 5.83, 2.9], "O96": [3.5, 5.32, 2.93], "O97": [1.15, 2.55, 8.43], "O98": [0.75, 0.82, 6.42], "O99": [10.28, 9.09, 0.47], "O100": [5.37, 5.64, 8.01], "O101": [1.76, 3.19, 5.65], "O102": [7.83, 1.84, 4.92], "O103": [1.56, 8.43, 7.06], "O104": [5.03, 8.63, 3.61], "O105": [10.06, 3.75, 6.6], "Mg106": [3.41, 8.87, 8.79]}}, "gap_in_hse06_ev": 3.86, "gap_in_r2scan_ev": 2.68, "levels": [{"charges": "+2/+1", "above_valence_edge_in_hse06_ev": 3.73, "below_conduction_edge_in_hse06_ev": 0.13, "above_valence_edge_in_r2scan_ev": 2.79, "notes_on_hse06": ["Here the spin changes on the atoms beside the Mg, and hardly on the Mg itself."]}, {"charges": "+1/0", "above_valence_edge_in_hse06_ev": 3.2, "below_conduction_edge_in_hse06_ev": 0.66, "above_valence_edge_in_r2scan_ev": 2.43, "notes_on_hse06": ["Here the spin changes on the atoms beside the Mg, and hardly on the Mg itself."]}, {"charges": "+2/0", "above_valence_edge_in_hse06_ev": 3.47, "below_conduction_edge_in_hse06_ev": 0.4, "above_valence_edge_in_r2scan_ev": 2.61}], "vertical_levels": [{"from_charge": "+1", "to_charge": "+2", "above_valence_edge_in_hse06_ev": 2.03, "below_conduction_edge_in_hse06_ev": 1.84}, {"from_charge": "0", "to_charge": "+1", "above_valence_edge_in_hse06_ev": 1.81, "below_conduction_edge_in_hse06_ev": 2.06}], "states_in_hse06": [{"charge": "+2", "unpaired_electrons": 0, "lowest_of_the_charges_tried_at_fermi_levels": "below 3.47 eV", "formation_energy_in_r2scan_ev": -4.81, "correction_included_in_hse06_ev": 0.92, "bonds_of_the_added_Mg": "O at 1.94, O at 2.02, O at 2.06, O at 2.07, O at 2.23 Å", "unpaired_electrons_tried_in_either_method": [0], "starts": {"HSE06": 1, "r²SCAN": 7}, "largest_force_ev_per_angstrom": 0.026, "relaxed_positions_of_atoms_that_moved_over_0.15_angstrom": {"Ga34": [2.11, 1.19, 8.68], "Ga35": [4.9, 1.84, 9.55], "O47": [4.38, 8.53, 7.36], "O56": [1.2, 10.14, 9.31], "O74": [3.16, 8.77, 10.45], "O78": [3.15, 0.65, 7.25], "O87": [3.26, 1.25, 10.17], "Mg106": [2.74, 9.13, 8.47]}}, {"charge": "+1", "unpaired_electrons": 1, "carriers": "on or beside the defect", "formation_energy_in_r2scan_ev": -2.02, "correction_included_in_hse06_ev": 0.32, "bonds_of_the_added_Mg": "O at 2.00, O at 2.01, O at 2.01, O at 2.04, O at 2.15 Å", "atoms_with_most_spin": [{"atom": "Ga1", "spin": 0.47, "from_the_added_atom_angstrom": 2.7, "bonds": "O at 1.88, O at 2.00, O at 2.05, O at 2.15 Å"}], "unpaired_electrons_tried_in_either_method": [1], "starts": {"HSE06": 1, "r²SCAN": 11}, "largest_force_ev_per_angstrom": 0.037, "relaxed_positions_of_atoms_that_moved_over_0.15_angstrom": {"Ga1": [1.15, 8.93, 11.14], "Ga15": [0.92, 6.65, 7.7], "Ga17": [10.41, 0.62, 1.3], "Ga29": [11.32, 5.72, 0.08], "Ga31": [10.08, 5.46, 5.7], "Ga34": [2.06, 1.04, 8.56], "O47": [4.14, 8.55, 7.51], "O48": [9.61, 6.52, 0.1], "O56": [1.15, 10.05, 9.42], "O75": [2.26, 5.39, 7.42], "O80": [1.08, 10.08, 1.87], "O83": [10.38, 6.25, 7.39], "O85": [1.26, 7.05, 9.45], "O88": [0.41, 2.06, 1.19], "O99": [10.28, 9.28, 0.57], "O103": [1.5, 8.28, 6.99], "O105": [10.04, 3.68, 6.45], "Mg106": [2.38, 8.61, 8.75]}}, {"charge": "0", "unpaired_electrons": 0, "carriers": "on or beside the defect", "lowest_of_the_charges_tried_at_fermi_levels": "above 3.47 eV", "formation_energy_in_r2scan_ev": 0.41, "bonds_of_the_added_Mg": "O at 1.91, O at 1.93, O at 1.96, O at 1.99, Ga at 2.61 Å", "unpaired_electrons_tried_in_either_method": [0, 2], "starts": {"HSE06": 1, "r²SCAN": 29}, "largest_force_ev_per_angstrom": 0.014, "relaxed_positions_of_atoms_that_moved_over_0.15_angstrom": {"Ga1": [1.02, 8.68, 11.64], "Ga5": [0.74, 6.57, 3.21], "Ga15": [1.0, 6.55, 7.63], "Ga17": [10.37, 0.61, 1.37], "Ga25": [-0.07, 9.73, 6.41], "Ga29": [11.21, 5.76, 0.17], "Ga31": [10.06, 5.48, 5.67], "Ga34": [2.02, 1.08, 8.53], "Ga37": [2.4, 4.96, 5.51], "Ga40": [1.67, 9.63, 3.79], "O44": [8.42, 4.87, 4.88], "O48": [9.51, 6.54, 0.15], "O52": [9.35, 10.52, 2.99], "O57": [5.89, 0.43, 5.83], "O61": [1.76, 4.15, 10.29], "O67": [0.32, 8.89, 4.81], "O74": [3.28, 8.82, 10.32], "O75": [2.31, 5.29, 7.37], "O80": [0.97, 10.02, 2.09], "O83": [10.42, 6.24, 7.35], "O85": [1.24, 6.75, 9.41], "O97": [1.02, 2.62, 8.4], "O99": [10.13, 9.37, 0.7], "O103": [1.69, 8.23, 7.18], "O105": [10.0, 3.69, 6.39], "Mg106": [1.74, 8.59, 9.14]}}]}